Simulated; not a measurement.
{"material": "Mn₃GaC on Ge(001)", "family": "metallic compounds on silicon and germanium", "design": {"semiconductor": "Ge", "face": "(001)", "contact": "Mn3GaC"}, "method": "Our DFT code. The contact is strained by up to 7% to fit the semiconductor's face, in up to eight orientations. For each, the learned potential PET-MAD searches where the two crystals end and how their outer atoms lie. Cells are ranked by its interface energy plus its energy for straining 1 nm of the contact. The lowest four, of those within 0.4 J/m² of the lowest, are relaxed in r²SCAN with PAW at 480 eV. Each alternates semiconductor and contact, with no vacuum and two interfaces, which are searched separately. Unless the face is polar, its barrier is the mean of the two. The electrostatic potential in the semiconductor's middle places the bulk's HSE06 band edges against r²SCAN's Fermi level, and the result is the mean over the cells. A cell's k-mesh is shifted to leave out the zone's centre and its other high-symmetry points, so that r²SCAN's narrow gap holds the Fermi level back less. VASP supplied the edges' small steps from the k-mesh to the true extrema, and the valence edge's rise by spin–orbit coupling.", "check_against_measurements": {"summary": "This method failed its comparison with measurements on such contacts. Against published barriers of 12 compound contacts on Si and Ge, half of them sputtered nitrides and most with one reading, it was 0.30 eV off (root mean square). The difference between two contacts was 0.36 eV off, which is worse than the 0.26 eV of predicting none, and had the right sign in only 7 of 18 pairs that differ by 0.2 eV or more. Three of the nitrides, including the worst miss, had an amorphous layer at the interface, which the calculation lacks, but it fails without them too. SiGe and interface energies are unchecked. So these values are this method's, and aren't known to be a real contact's.", "properties": {}}, "known_limit": "In the comparison with measurements, six of the seven contacts on Ge whose electron barriers were calculated under 0.35 eV measure 0.49 to 0.60 eV. So a low calculated electron barrier on Ge, or a high one for holes, is probably not a real contact's.", "no_result": "3 of its 3 cells gave no result, as their electrons didn't reach self-consistency, their distances or energies were impossible, or their runs were lost.", "run_times": ["structure search with the learned potential PET-MAD, 3 runs (134 to 177 atoms): 776 to 1,005 s each on 16 vCPUs (AMD EPYC)."]}